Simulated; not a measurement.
{"formula": "AlP", "space_group": "F-43m", "property": "self-trapping of a carrier as a small polaron", "of": {"carrier": "electron"}, "method": {"name": "r²SCAN supercell at one k-point, searched from several distortions in PBEsol, with the carrier's self-interaction avoided by taking its energy from an orbital of the distorted, neutral cell and its forces from a run with a twentieth of it", "program": "VASP 6.6.1, with our DFT code for the permittivities", "known_error": "In 34 cases in oxides and halides, of which only three were free holes, it agreed with measurement on whether a carrier traps itself."}, "notes": ["A starting distortion around a single atom was calculated for Al, and for no other element.", "The remaining notes are on the crystal's structure and ground state.", "The gap in r²SCAN is typically 20 to 30% too narrow, by our tests."], "values": {"trapping_energy_eV": 0.0}, "structure": {"cell": {"a": 5.479}, "sites": [["Al", "4a", 0, 0, 0], ["P", "4c", 0.25, 0.25, 0.25]], "relaxed_in": "r²SCAN", "starting_structure": "a measured one from the Crystallography Open Database"}, "ground_state": {"method": "r²SCAN", "program": "our DFT code", "energy_above_hull_meV_per_atom": 0, "magnetic_order": "none"}, "notes_on_the_results": {"notes": ["The supercell has 54 atoms, and its images lie 11.6 Å apart. In that cell, at one mean-value k-point, away from Γ, VASP relaxed two starting distortions with PBEsol, in which none bound the electron, and then the likeliest of them with r²SCAN. In r²SCAN, at that k-point, the undistorted cell's lowest empty orbital is 59% on Al and 41% on P, counting only what lies within spheres about the atoms, which would miss much of it if it is s-like.", "No self-trapped electron was found. From the likeliest starting structure it spread too far to count as localised in both functionals, even when the forces that it exerts on the atoms were artificially increased. So the trapping energy is given as 0. A large polaron, wider than the cell, isn't ruled out."]}, "run_times": {"this_property": ["Our DFT code, r²SCAN single point (2 atoms, 6×6×6 k-mesh): 3 s on 4 vCPUs (Intel Xeon).", "Our DFT code, r²SCAN DFPT Γ-point phonons, permittivity and Born charges with their ground state (2 atoms, 6×6×6 k-mesh, 6×6×6 k-mesh for the density and further k-points of its own for the field's response): 7 s on 4 vCPUs (Intel Xeon)."]}}